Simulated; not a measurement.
{"formula": "TaW4Si10", "space_group": "I4/mmm", "property": "plasma frequency and Fermi velocity", "method": {"name": "r²SCAN", "program": "The DFT code and BoltzTraP2 26.3.1", "known_error": "In our tests on 28 metals, its plasma frequencies missed the measured ones by 13% in the median and were mostly too high, most of all in the magnets Fe and FeSn, at 1.7 and 2.6 times the measured."}, "notes": ["BoltzTraP2 interpolated the bands from 1697 irreducible k-points. The sums over the Fermi surface are at 300 K, without spin–orbit coupling. The plasma frequency is Drude's, unscreened. All electrons are taken to have one mean free path λ, which isn't calculated. Correlations that make electrons heavier are left out."], "structure": {"cell": {"a": 3.219, "c": 39.403}, "sites": [["Ta", "2a", 0, 0, 0], ["W", "4e", 0, 0, 0.2005], ["W", "4e", 0, 0, 0.3984], ["Si", "4e", 0, 0, 0.0682], ["Si", "4e", 0, 0, 0.134], ["Si", "4e", 0, 0, 0.2668], ["Si", "4e", 0, 0, 0.3323], ["Si", "4e", 0, 0, 0.4654]], "relaxed_in": "r²SCAN", "starting_structure": "a calculated one from the Materials Project"}, "values": {"plasma_frequency_eV": 3.08, "rms_fermi_velocity_1e5_m_per_s": 6.1, "resistivity_times_mean_free_path_1e-16_ohm_m2": 32.7, "lowest_plasma_frequency_eV": 2.22, "highest_plasma_frequency_eV": 3.43, "resistivity_times_mean_free_path_along_best_axis_1e-16_ohm_m2": 26.4, "resistivity_times_mean_free_path_along_worst_axis_1e-16_ohm_m2": 62.6}, "ground_state": {"method": "r²SCAN", "program": "dft", "energy_above_hull_meV_per_atom": 16, "magnetic_order": "none"}, "notes_on_the_results": {"notes": ["The plasma frequency is 3.43 eV in the ab plane and 2.22 along c, with a root mean square of 3.08. On their own k-mesh, these sums have 0.13 states per eV and atom at the Fermi level.", "The resistivity times λ is 26.4 × 10⁻¹⁶ Ω m² in the ab plane and 62.6 along c, with a harmonic mean of 32.7."]}, "run_times": {"this_property": ["r²SCAN single point with band energies, 10 runs (15 atoms, 225 k-points): from 8 s (bands at 51 k-points) to 24 s (bands at 714 k-points) on 16 vCPUs (AMD EPYC), summing to 2.8 min.", "BoltzTraP2, band interpolation and Boltzmann transport, 5 runs (15 atoms, 6 bands): from 4 s (51 irreducible k-points) to 31 s (1,697 irreducible k-points) on 4 vCPUs (AMD EPYC), summing to 59 s.", "Together these used 48 vCPU-minutes."]}}